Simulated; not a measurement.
{"formula": "K2MnF4", "space_group": "I4/mmm", "property": "Bader charges", "method": {"name": "r²SCAN+U (U = 1.7 eV on Mn), with Bader's analysis of the density", "program": "our DFT code", "known_error": "In our tests on over 100 crystals, our DFT code's and VASP's mean charges of an element differed by 0.01 e in the median, and by about 0.3 e at most, in perchlorates, where our DFT code's match a calculation with all the electrons."}, "notes": ["A Bader charge is not an oxidation state: in a salt it's usually smaller, and in an alloy it also counts how the atoms share the space.", "Our own script averages the atoms' charges, and gives any maximum of the density on a bond between two like atoms of a non-metal or metalloid to those atoms.", "The remaining notes are on the crystal's structure and ground state.", "In our tests on five chlorides and bromides, the gap in r²SCAN with a U was up to 1.5 eV too narrow. We have tested no fluoride, whose gap may be several eV too narrow.", "r²SCAN+U can choose the wrong magnetic order, or give one to a crystal that really has none."], "caution": "The crystal's structure or ground state is in some doubt; see the notes after the results.", "structure": {"cell": {"a": 4.176, "c": 13.204}, "sites": [["K", "4e", 0, 0, 0.3546], ["Mn", "2a", 0, 0, 0], ["F", "4c", 0, 0.5, 0], ["F", "4e", 0, 0, 0.1597]], "relaxed_in": "r²SCAN+U (U = 1.7 eV on Mn)", "starting_structure": "a calculated one from the Materials Project"}, "values": {"mean_charges_e": {"K": 0.89, "Mn": 1.63, "F": -0.85}, "mean_basin_volumes_Å3": {"K": 19.8, "Mn": 9.4, "F": 16.2}}, "ground_state": {"method": "r²SCAN+U", "program": "our DFT code", "energy_above_hull_meV_per_atom": 1, "magnetic_order": "antiferromagnetic"}, "notes_on_the_results": {"notes": ["The remaining notes are on the crystal's structure and ground state.", "Learned potentials relaxed some other structures of this formula and put them higher, and DFT didn't calculate them, so one may still be lower."]}, "run_times": {"this_property": ["Our DFT code, r²SCAN+U single point with Bader charges (14 atoms, 200 k-points, spin-polarised): 17 s on 16 vCPUs (AMD EPYC)."]}}